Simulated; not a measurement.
{"material": "amorphous Al₅₀Hf₅₀ oxide", "family": "amorphous high-κ oxides", "design": {"base": "Al", "second": "Hf", "second_percent": 50, "third": null, "third_percent": 0, "fourth": null, "fourth_percent": 0, "nitrogen": 0}, "nominal_atomic_percent": {"Al": 18.18, "Hf": 18.18, "O": 63.64}, "method": "One cell of this glass, which learned potentials quenched from the melt and DFT then relaxed. One cell's values scatter about the glass's. Springs kept the hot anions from pairing. So fast a quench leaves more disorder than a real glass has, and the composition may really crystallise or unmix. VASP then calculated the cells in r²SCAN+rVV10 at one k-point, without spin. A cell counts as relaxed if no force is over 0.15 eV/Å. A learned potential proposes how the ions follow a strain or a field, and directions in which it slides are pinned. That can leave one cell's modulus a fifth too high. The moduli are Voigt's averages, an upper bound. Neighbours are counted within 1.32 times the cation's usual distance to its three nearest anions, and their means are over the cations. The mean bond length averages each kind of bond's median. The formation energy is from the elements' crystals and molecules, whose runs had their own cutoff and k-meshes, with no correction. The electrons' responses are plain r²SCAN's. The spectrum is of independent electrons on a finer mesh, with the empty bands raised by HSE06's shift. Tauc's line is fitted where α is 30,000 to 200,000 per cm, and no gap is given where it ends well below the cells' lowest transitions. The index is at 633 nm, from ε∞ in a finite field, with that spectrum's dispersion.", "check_against_measurements": {"summary": "Against measurements on dense films and bulk glasses of oxides and oxynitrides, this method's mean error, and its root-mean-square error in a change, were: density 1% low and 5% (45 cases); Young's modulus 18% low and 21% (29 cases); index 1% high and 3% (34 cases); dielectric constant κ 3% low and 37% (76 cases); Tauc gap 13% low and 23% (31 cases, and 1 with no value). Over amorphous materials of all sorts, they were 1% high and 2% for 50 bond lengths, and 1% high and 13% for 53 coordination numbers. No formation energy or thermal conductivity was compared.", "properties": {"density": {"bar": "met", "least_change_taken_as_resolved": "12%"}, "Young's modulus": {"bar": "missed, with an error in a change of 21% (23% among films), against a bar of 11% and 64% for predicting no change", "least_change_taken_as_resolved": "26%"}, "refractive index": {"bar": "missed, with an error in a change of 4.1% among films, against a bar of 3.5% and 19% for predicting no change", "least_change_taken_as_resolved": "7%"}, "dielectric constant κ": {"bar": "missed, with an error in a change of 37% (45% among films), against a bar of 15% and 90% for predicting no change", "least_change_taken_as_resolved": "57%"}, "Tauc gap": {"bar": "missed, with an error in a change of 23%, against a bar of 9% and 39% for predicting no change", "least_change_taken_as_resolved": "26%"}, "mean bond length": {"bar": "missed, with an error in a change of 2.7% among films, against a bar of 2% and 22% for predicting no change", "least_change_taken_as_resolved": "4%"}, "mean coordination number": {"bar": "missed, with an error in a change of 13% (15% among films), against a bar of 10% and 69% for predicting no change", "least_change_taken_as_resolved": "17%"}}}, "atoms_in_the_cell": {"Al": 18, "Hf": 18, "O": 63}, "density_g_per_cm3": 6.677, "youngs_modulus_gpa": 146.803, "mean_coordination": 5.361, "mean_bond_length_angstrom": 1.967, "formation_energy_ev_per_atom": -3.49, "static_dielectric_constant": 13.306, "refractive_index": 1.897, "tauc_gap_ev": 5.794, "bulk_modulus_gpa": 135.322, "shear_modulus_gpa": 55.641, "electronic_dielectric_constant": 3.517, "hse06_gap_between_levels_at_gamma_ev": 5.639, "failures": [], "structure_from_the_learned_potential": {"cubic_cell_side_angstrom": 10.554, "positions_angstrom": {"Al": [[7.665, 9.551, 5.332], [10.269, 0.89, 6.289], [1.678, 2.795, 4.88], [5.992, 4.711, 10.325], [3.322, 5.852, 1.158], [0.18, 8.448, 5.358], [6.24, 4.045, 5.018], [6.093, 5.96, 2.337], [3.286, 3.983, 9.267], [0.758, 0.526, 3.634], [2.156, 5.109, 6.808], [5.169, 5.761, 7.429], [8.275, 7.358, 1.833], [7.824, 6.479, 8.579], [4.435, 2.213, 4.811], [10.149, 10.079, 1.468], [3.107, 7.887, 6.205], [3.315, 5.201, 3.864]], "Hf": [[3.712, 9.624, 0.328], [8.93, 4.316, 0.773], [5.432, 9.212, 7.875], [9.836, 4.244, 6.791], [0.522, 5.934, 9.834], [1.023, 9.183, 8.364], [8.82, 2.305, 3.799], [3.238, 2.311, 1.856], [6.147, 1.781, 9.771], [3.063, 0.953, 7.636], [5.386, 8.369, 3.787], [8.379, 9.704, 9.646], [0.666, 1.821, 9.645], [2.417, 8.236, 2.881], [8.011, 6.381, 5.134], [7.414, 1.717, 6.889], [0.256, 5.635, 3.275], [6.096, 0.556, 2.272]], "O": [[6.765, 9.963, 3.772], [10.26, 3.516, 9.982], [3.525, 4.219, 2.103], [2.053, 1.705, 3.41], [1.703, 4.297, 3.974], [2.326, 10.344, 9.546], [3.661, 4.844, 7.767], [7.181, 3.424, 0.217], [0.811, 7.601, 3.97], [5.112, 8.994, 9.812], [3.055, 1.825, 5.808], [4.731, 3.455, 10.041], [9.756, 0.689, 2.746], [1.33, 8.06, 6.694], [4.41, 3.969, 4.614], [4.586, 1.539, 3.241], [0.814, 7.831, 9.746], [2.218, 6.223, 2.594], [7.178, 2.089, 2.83], [10.102, 0.253, 10.41], [2.401, 2.573, 8.749], [8.645, 0.575, 5.476], [7.344, 8.202, 8.672], [8.556, 5.876, 7.095], [8.156, 3.392, 5.481], [8.997, 6.758, 3.294], [10.471, 5.727, 1.24], [3.471, 8.603, 4.606], [1.2, 9.78, 2.28], [4.602, 6.486, 3.345], [9.678, 9.478, 8.117], [6.517, 10.245, 6.536], [4.591, 7.428, 7.222], [6.896, 5.101, 3.718], [3.398, 9.54, 7.166], [6.234, 5.372, 6.14], [4.559, 1.055, 0.721], [7.586, 5.812, 1.165], [0.981, 0.679, 7.607], [3.037, 7.79, 0.937], [4.362, 9.508, 2.332], [2.452, 5.19, 10.268], [9.501, 2.238, 7.368], [6.63, 7.912, 5.281], [7.539, 0.621, 8.675], [9.942, 5.324, 5.117], [9.042, 5.821, 9.652], [6.653, 2.937, 8.205], [6.236, 5.696, 8.871], [5.09, 5.755, 0.862], [9.005, 8.313, 5.496], [4.873, 0.76, 8.434], [0.106, 1.983, 4.873], [7.095, 0.318, 0.521], [0.582, 10.15, 5.147], [2.847, 6.143, 5.566], [1.676, 1.963, 0.721], [0.753, 5.463, 7.876], [9.553, 3.784, 2.656], [9.019, 8.749, 1.027], [5.965, 2.295, 5.568], [6.616, 7.702, 2.346], [1.263, 3.662, 6.387]]}}, "structure_relaxed_by_dft": {"cubic_cell_side_angstrom": 10.539, "positions_angstrom": {"Al": [[7.652, 9.523, 5.324], [10.244, 0.871, 6.293], [1.669, 2.793, 4.884], [6.002, 4.707, 10.317], [3.32, 5.857, 1.162], [0.179, 8.423, 5.348], [6.232, 4.034, 5.008], [6.074, 5.951, 2.332], [3.281, 3.982, 9.264], [0.758, 0.528, 3.633], [2.145, 5.108, 6.796], [5.158, 5.746, 7.421], [8.264, 7.333, 1.817], [7.814, 6.469, 8.568], [4.42, 2.211, 4.798], [10.131, 10.063, 1.465], [3.103, 7.876, 6.203], [3.303, 5.194, 3.863]], "Hf": [[3.697, 9.624, 0.333], [8.924, 4.299, 0.765], [5.439, 9.191, 7.874], [9.817, 4.233, 6.79], [0.528, 5.937, 9.822], [1.047, 9.177, 8.333], [8.811, 2.306, 3.797], [3.24, 2.317, 1.851], [6.145, 1.779, 9.757], [3.068, 0.958, 7.626], [5.379, 8.358, 3.79], [8.382, 9.7, 9.627], [0.675, 1.814, 9.617], [2.422, 8.22, 2.878], [8.001, 6.361, 5.127], [7.389, 1.704, 6.876], [0.25, 5.626, 3.263], [6.092, 0.55, 2.269]], "O": [[6.766, 9.939, 3.761], [10.261, 3.519, 9.958], [3.521, 4.219, 2.105], [2.052, 1.71, 3.406], [1.692, 4.294, 3.981], [2.319, 10.355, 9.531], [3.648, 4.84, 7.762], [7.178, 3.402, 0.209], [0.813, 7.586, 3.961], [5.106, 8.992, 9.811], [3.045, 1.83, 5.8], [4.726, 3.449, 10.04], [9.739, 0.687, 2.743], [1.322, 8.025, 6.678], [4.401, 3.966, 4.611], [4.584, 1.542, 3.226], [0.831, 7.838, 9.728], [2.204, 6.212, 2.584], [7.165, 2.092, 2.83], [10.082, 0.263, 10.396], [2.408, 2.57, 8.74], [8.625, 0.562, 5.47], [7.341, 8.194, 8.647], [8.549, 5.873, 7.087], [8.135, 3.387, 5.473], [8.978, 6.741, 3.284], [10.441, 5.733, 1.236], [3.47, 8.596, 4.612], [1.203, 9.769, 2.274], [4.578, 6.486, 3.326], [9.678, 9.502, 8.083], [6.491, 10.228, 6.509], [4.579, 7.414, 7.222], [6.872, 5.094, 3.706], [3.358, 9.511, 7.187], [6.228, 5.361, 6.133], [4.565, 1.051, 0.713], [7.569, 5.792, 1.146], [0.984, 0.691, 7.597], [3.048, 7.776, 0.936], [4.357, 9.497, 2.335], [2.443, 5.186, 10.262], [9.474, 2.224, 7.358], [6.611, 7.898, 5.293], [7.499, 0.6, 8.651], [9.918, 5.297, 5.105], [9.033, 5.805, 9.633], [6.629, 2.938, 8.185], [6.23, 5.689, 8.858], [5.081, 5.745, 0.856], [8.99, 8.294, 5.48], [4.873, 0.752, 8.411], [0.103, 1.971, 4.875], [7.111, 0.333, 0.523], [0.574, 10.127, 5.142], [2.848, 6.135, 5.554], [1.679, 1.955, 0.72], [0.752, 5.471, 7.866], [9.551, 3.77, 2.646], [9.009, 8.729, 1.017], [5.952, 2.286, 5.551], [6.611, 7.684, 2.348], [1.251, 3.654, 6.394]]}}, "run_times": ["melt and quench on the learned potential PET-MAD-S 1.6 (with VASP's single points, to correct its pressure), 6 runs (99 atoms): 3,364 to 6,423 s each on 4 vCPUs (AMD EPYC, Intel Xeon).", "r²SCAN+rVV10 relaxation in VASP, 6 runs (99 atoms): 219 to 414 s each on 16 vCPUs (AMD EPYC, Intel Xeon).", "r²SCAN response to a field in VASP, 4 runs (99 atoms): 849 to 1,411 s each on 16 vCPUs (AMD EPYC, Intel Xeon).", "r²SCAN+rVV10 force constants in VASP, 4 runs (99 atoms): 440 to 709 s each on 16 vCPUs (AMD EPYC, Intel Xeon).", "r²SCAN+rVV10 elastic constants in VASP, 6 runs (99 atoms): 733 to 1,161 s each on 16 vCPUs (AMD EPYC).", "HSE06 levels in VASP, 4 runs (99 atoms): 111 to 274 s each on 16 vCPUs (AMD EPYC, Intel Xeon).", "r²SCAN optical spectrum in VASP, 4 runs (99 atoms): 418 to 711 s each on 16 vCPUs (AMD EPYC, Intel Xeon)."]}